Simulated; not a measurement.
{"formula": "AlSb", "space_group": "F-43m", "property": "sound speeds, the Debye temperature, and rough estimates of the thermal conductivity", "method": {"name": "Christoffel's equation for sound, starting from the crystal as relaxed in rVV10", "program": "VASP 6.6.1", "run_in": "rVV10", "by_quantity": ["Debye temperature, longitudinal speed of sound, transverse speed of sound: rVV10, from the elastic constants"], "in_general": "The elastic constants, from strained cells in the ground state's own method, give the speeds and the Debye temperature. Cahill's model gives the conductivity of a glass, and Slack's formula a rough one for the crystal, with no scattering calculated and the anharmonicity guessed from Poisson's ratio. In our test on 51 measured crystals, with r²SCAN's elastic constants, Slack's was typically off by a factor of 2.6, either way. The ground state's own program gives the stresses. Our own scripts fit the elastic constants to them, and apply the published formulas."}, "structure": {"cell": {"a": 6.25}, "sites": [["Al", "4a", 0, 0, 0], ["Sb", "4c", 0.25, 0.25, 0.25]], "relaxed_in": "rVV10", "starting_structure": "a measured one from the Crystallography Open Database"}, "values": {"longitudinal_sound_speed_of_a_polycrystal_in_km/s": 4.63, "shear_sound_speed_of_a_polycrystal_in_km/s": 2.64, "Debye_mean_of_the_sound_speeds_in_km/s": 2.92, "highest_sound_speed_in_any_direction_in_km/s": 4.9, "lowest_sound_speed_in_any_direction_in_km/s": 2.2, "acoustic_impedance_of_a_polycrystal_in_MRayl": 18.7, "Debye_temperature_from_the_elastic_constants_in_K": 278, "least_lattice_thermal_conductivity_at_300_K_by_Cahill's_model_in_W/(m_K)": 0.53, "lattice_thermal_conductivity_at_300_K_by_Slack's_formula_in_W/(m_K)": 14.0}, "notes_on_the_results": {"notes": ["Sound, from the elastic constants by VASP's rVV10: in a polycrystal 4.63 km/s lengthwise and 2.64 in shear, from a bulk modulus of 49.1 GPa, a shear modulus of 28.3 GPa and a density of 4.05 g/cm³. Its acoustic impedance is 18.7 MRayl.", "The three waves' speeds in km/s are 4.31, 2.99 and 2.99 along a. Over all directions they range from 2.20 to 4.90.", "Debye temperature: 278 K, from a mean speed of 2.92 km/s, which is over the single crystal's directions and weights the slowest waves most.", "Cahill's model gives 0.53 W/(m K) at 300 K for the conductivity that its lattice would have as a glass, which is roughly the least that it could have.", "Slack's formula gives 14 W/(m K) at 300 K, for 2 atoms in the primitive cell and a Grüneisen parameter of 1.54, which is only guessed from Poisson's ratio, 0.26. No scattering of phonons was calculated."]}, "run_times": {"this_calculation": ["The learned potential PET-OMat, finite-difference Hessian to precondition DFT's relaxation, 2 runs (2 atoms): 12 s each on 4 vCPUs (AMD EPYC).", "VASP, rVV10 relaxation in a fixed cell for the elastic constants, 2 runs (2 atoms, 7×7×7 k-mesh, 2 steps): 34 to 78 s each on 16 vCPUs (AMD EPYC).", "Together these used 31 vCPU-minutes."]}}